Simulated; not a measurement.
{"material": "amorphous HfSiO₄ on 4H-SiC", "family": "amorphous insulators on GaN and silicon carbide", "design": {"channel": "4H-SiC", "host": "Hf", "guest": "Si", "share": 0.5, "nitrogen": 0}, "what": "one cell of amorphous HfSiO₄", "formula": "Hf18O72Si18", "method": "Quenched from the melt with the learned potential PET-MAD, which also gave the vibrations, and relaxed with its cell in r²SCAN (our DFT code). The gap with vibrations is from one snapshot, so its difference from the gap at rest is noisy. A gap is at Γ. It passes over one filled level for every 20 anions, and up to as many empty ones that are spread over fewer than ten atoms. The optical permittivity is from r²SCAN in VASP.", "check_against_measurements": {"summary": "Barriers for holes were compared with 18 photoemission values from three groups, mostly of simple oxides on GaN. A change of insulator within one group's values was 0.63 eV off, against 1.03 eV for predicting no change, but among the metal oxides alone it was hardly better than predicting no change. Barriers for electrons failed the same check (1.6 eV off, no better than no change), and oxynitrides, the interface's own dipole and the other properties are unchecked.", "properties": {"barrier for holes": {"bar": "missed, with an error in a change of 0.63 eV, where 0.5 was allowed and predicting no change gives 1.03", "least_change_taken_as_resolved": "0.65 eV"}}, "failed": {"barrier for electrons": "an error in a change of 1.63 eV, against a bar of 0.50 and 1.60 for predicting no change"}}, "known_limit": "Against 12 measured cases on GaN and SiC, ten of this method's conduction edges were within about 0.8 eV, as often high as low. MgO's was about 3 eV too low, and that of an oxide of Al and Ti 1.5 eV too high. So a change in the barrier for electrons between insulators was no better than predicting none.", "caveats": ["By our own rule, a cell is partly crystallised if its cations' strongest Bragg peak is over half a perfect crystal's. Glassy ones have 0.15 to 0.4 of it, and some lie between.", "The hybrid's gaps of these glasses can miss those of real films by about 2 eV either way. Silica's is 9.9 eV against a measured 8.9 (Afanas'ev and Stesmans, 2000), and MgO's barriers on GaN are 2.3 eV for holes and 0.1 for electrons, against a measured 1.2 and 2.8 (Supardan and colleagues, 2019)."], "quench_ps": 13.8, "partly_crystallised": false, "density_g_cm3": 5.183, "optical_permittivity_zz": 2.958, "gap_ev": {"r2scan": 5.053, "hse06": 6.194, "dielectric_dependent_pbe0": 7.832, "dielectric_dependent_pbe0_with_vibrations": 7.375}, "cations": {"Hf": {"anions_around": 6.0, "median_bond_angstrom": 2.088}, "Si": {"anions_around": 4.0, "median_bond_angstrom": 1.626}}, "largest_force_left_ev_angstrom": 0.03, "structure_from_learned_potential": {"lattice_angstrom": [[11.554, 0.0, 0.0], [0.0, 11.554, 0.0], [0.0, 0.0, 11.554]], "sites_fractional": [["O", 0.9206, 0.5626, 0.9309], ["Hf", 0.7049, 0.9215, 0.5319], ["O", 0.3959, 0.328, 0.7177], ["O", 0.0589, 0.6427, 0.7699], ["Si", 0.5699, 0.296, 0.3676], ["Hf", 0.1329, 0.122, 0.015], ["O", 0.0311, 0.4807, 0.6139], ["O", 0.5866, 0.4111, 0.4463], ["Hf", 0.4958, 0.3344, 0.0744], ["O", 0.2969, 0.6906, 0.0937], ["O", 0.0067, 0.9252, 0.4914], ["O", 0.2517, 0.8282, 0.7125], ["Si", 0.789, 0.5476, 0.8813], ["O", 0.6797, 0.4081, 0.1404], ["O", 0.5228, 0.3632, 0.909], ["O", 0.9923, 0.1346, 0.4069], ["Hf", 0.1648, 0.8716, 0.5671], ["Hf", 0.2255, 0.8638, 0.0916], ["O", 0.3125, 0.8764, 0.9279], ["O", 0.3003, 0.6536, 0.8679], ["O", 0.6317, 0.6387, 0.2046], ["O", 0.6873, 0.9605, 0.7355], ["O", 0.9619, 0.2525, 0.6265], ["O", 0.4089, 0.0681, 0.7763], ["O", 0.768, 0.7902, 0.6302], ["Hf", 0.2622, 0.1616, 0.7043], ["Si", 0.0075, 0.665, 0.8951], ["O", 0.5021, 0.752, 0.3573], ["O", 0.9347, 0.7834, 0.9065], ["O", 0.786, 0.4253, 0.8173], ["O", 0.1583, 0.3998, 0.2322], ["O", 0.2379, 0.5525, 0.6567], ["O", 0.4954, 0.5219, 0.0893], ["Si", 0.4601, 0.7426, 0.4866], ["Si", 0.5249, 0.3608, 0.7705], ["Si", 0.907, 0.0706, 0.8495], ["O", 0.817, 0.165, 0.8046], ["O", 0.1996, 0.4921, 0.0052], ["O", 0.3373, 0.8205, 0.483], ["O", 0.8817, 0.9826, 0.2181], ["Si", 0.106, 0.597, 0.6453], ["O", 0.4528, 0.6199, 0.5525], ["Hf", 0.801, 0.8429, 0.798], ["O", 0.4227, 0.0069, 0.3767], ["O", 0.5369, 0.4951, 0.7132], ["O", 0.3304, 0.8445, 0.2394], ["O", 0.3564, 0.5743, 0.2894], ["O", 0.5061, 0.7945, 0.0694], ["Si", 0.6345, 0.5443, 0.1058], ["Hf", 0.9411, 0.8799, 0.0649], ["O", 0.0901, 0.1181, 0.2081], ["Si", 0.3279, 0.9066, 0.3624], ["Si", 0.4561, 0.0849, 0.49], ["Hf", 0.3728, 0.4691, 0.61], ["O", 0.4854, 0.1697, 0.0487], ["O", 0.7788, 0.4691, 0.3398], ["Si", 0.1911, 0.3835, 0.092], ["Si", 0.2364, 0.6246, 0.9885], ["O", 0.092, 0.9493, 0.0031], ["Hf", 0.5229, 0.9455, 0.743], ["O", 0.1107, 0.6935, 0.9879], ["O", 0.1774, 0.3007, 0.6462], ["Si", 0.6072, 0.8753, 0.02], ["Si", 0.7671, 0.3643, 0.2473], ["O", 0.3439, 0.1229, 0.5585], ["O", 0.023, 0.1358, 0.8855], ["O", 0.2806, 0.031, 0.0893], ["Si", 0.766, 0.8925, 0.228], ["Hf", 0.7882, 0.2994, 0.7058], ["O", 0.1017, 0.7101, 0.5625], ["O", 0.4775, 0.3287, 0.266], ["Hf", 0.0345, 0.265, 0.2915], ["O", 0.6667, 0.9357, 0.1354], ["O", 0.8565, 0.9866, 0.9513], ["O", 0.7863, 0.3771, 0.5505], ["Si", 0.7184, 0.4625, 0.4676], ["Hf", 0.6264, 0.6509, 0.6565], ["O", 0.6903, 0.2612, 0.3045], ["Hf", 0.0332, 0.9852, 0.3179], ["Hf", 0.3935, 0.0609, 0.959], ["Hf", 0.3253, 0.4174, 0.3021], ["O", 0.1422, 0.0418, 0.6441], ["O", 0.7023, 0.5875, 0.5256], ["O", 0.2556, 0.158, 0.8936], ["O", 0.5425, 0.9681, 0.9295], ["Hf", 0.459, 0.6888, 0.1994], ["O", 0.7517, 0.6469, 0.7863], ["O", 0.3254, 0.3463, 0.1132], ["Si", 0.3293, 0.7846, 0.8203], ["O", 0.3337, 0.3925, 0.4663], ["O", 0.559, 0.7996, 0.5732], ["O", 0.6192, 0.277, 0.7138], ["O", 0.0786, 0.8599, 0.1958], ["Hf", 0.9645, 0.0746, 0.58], ["O", 0.9246, 0.9774, 0.7402], ["O", 0.1003, 0.2901, 0.053], ["O", 0.7024, 0.5652, 0.9876], ["O", 0.8312, 0.7858, 0.1616], ["O", 0.7999, 0.0591, 0.5459], ["O", 0.8921, 0.317, 0.2144], ["O", 0.6962, 0.8148, 0.9315], ["Si", 0.0616, 0.3458, 0.5795], ["O", 0.465, 0.7842, 0.7776], ["O", 0.5443, 0.0106, 0.5704], ["O", 0.7271, 0.8897, 0.3624], ["O", 0.1985, 0.9495, 0.3966], ["O", 0.0735, 0.3428, 0.4401], ["O", 0.5291, 0.1915, 0.4441]]}, "structure_after_r2scan": {"lattice_angstrom": [[11.872, -0.118, -0.115], [-0.118, 11.679, 0.113], [-0.115, 0.113, 11.256]], "sites_fractional": [["O", 0.9243, 0.5609, 0.9319], ["Hf", 0.7005, 0.9271, 0.5349], ["O", 0.4049, 0.335, 0.7186], ["O", 0.0613, 0.6415, 0.769], ["Si", 0.577, 0.295, 0.3673], ["Hf", 0.1303, 0.1186, 0.0157], ["O", 0.0362, 0.4773, 0.6172], ["O", 0.6002, 0.4089, 0.4435], ["Hf", 0.4975, 0.3353, 0.0704], ["O", 0.2952, 0.6924, 0.0983], ["O", 0.0039, 0.9259, 0.4932], ["O", 0.2322, 0.8333, 0.7202], ["Si", 0.7932, 0.5461, 0.8852], ["O", 0.679, 0.4057, 0.1393], ["O", 0.5412, 0.3628, 0.9061], ["O", 0.9936, 0.134, 0.4056], ["Hf", 0.156, 0.8705, 0.5672], ["Hf", 0.2193, 0.8623, 0.0967], ["O", 0.3086, 0.8798, 0.935], ["O", 0.2956, 0.6616, 0.869], ["O", 0.6286, 0.6309, 0.2111], ["O", 0.6862, 0.9578, 0.7308], ["O", 0.9613, 0.2511, 0.6313], ["O", 0.4057, 0.0681, 0.7757], ["O", 0.7684, 0.7931, 0.6278], ["Hf", 0.2586, 0.1572, 0.6998], ["Si", 0.0078, 0.6644, 0.8938], ["O", 0.4967, 0.7552, 0.3532], ["O", 0.9329, 0.7781, 0.905], ["O", 0.7857, 0.4222, 0.8272], ["O", 0.1677, 0.3876, 0.2312], ["O", 0.2386, 0.5538, 0.6562], ["O", 0.5023, 0.5208, 0.0788], ["Si", 0.46, 0.7471, 0.4872], ["Si", 0.535, 0.364, 0.764], ["Si", 0.8985, 0.0679, 0.8534], ["O", 0.8094, 0.1607, 0.8094], ["O", 0.1975, 0.4968, 0.0062], ["O", 0.3426, 0.8255, 0.4888], ["O", 0.8839, 0.9774, 0.2184], ["Si", 0.1094, 0.5948, 0.644], ["O", 0.454, 0.6224, 0.5506], ["Hf", 0.7964, 0.8423, 0.8002], ["O", 0.4146, 0.0146, 0.3724], ["O", 0.5477, 0.4979, 0.7072], ["O", 0.321, 0.8472, 0.2439], ["O", 0.3649, 0.5628, 0.2839], ["O", 0.506, 0.7949, 0.071], ["Si", 0.637, 0.5422, 0.1067], ["Hf", 0.9423, 0.8711, 0.0681], ["O", 0.088, 0.1193, 0.2063], ["Si", 0.3236, 0.911, 0.3665], ["Si", 0.4536, 0.0882, 0.4887], ["Hf", 0.3736, 0.4763, 0.6143], ["O", 0.4732, 0.1735, 0.0471], ["O", 0.7883, 0.4643, 0.3351], ["Si", 0.1981, 0.3814, 0.0869], ["Si", 0.2331, 0.6287, 0.9911], ["O", 0.0873, 0.9464, 0.0039], ["Hf", 0.5233, 0.954, 0.75], ["O", 0.1098, 0.695, 0.9903], ["O", 0.1754, 0.2972, 0.6493], ["Si", 0.6044, 0.8765, 0.0204], ["Si", 0.7704, 0.3594, 0.2442], ["O", 0.3444, 0.1278, 0.5542], ["O", 0.0097, 0.1345, 0.8959], ["O", 0.2734, 0.0292, 0.0936], ["Si", 0.7674, 0.8907, 0.2286], ["Hf", 0.7898, 0.3006, 0.7117], ["O", 0.1034, 0.7066, 0.5557], ["O", 0.4828, 0.3278, 0.2653], ["Hf", 0.0341, 0.265, 0.2892], ["O", 0.6703, 0.935, 0.1339], ["O", 0.8519, 0.9748, 0.9525], ["O", 0.7955, 0.3872, 0.5571], ["Si", 0.7278, 0.464, 0.4638], ["Hf", 0.6378, 0.6492, 0.6457], ["O", 0.6932, 0.2583, 0.3055], ["Hf", 0.0327, 0.9854, 0.3182], ["Hf", 0.3856, 0.0585, 0.9616], ["Hf", 0.3328, 0.4086, 0.3017], ["O", 0.1391, 0.0435, 0.6425], ["O", 0.7092, 0.5906, 0.5123], ["O", 0.2493, 0.1482, 0.8893], ["O", 0.539, 0.9744, 0.9356], ["Hf", 0.4631, 0.6819, 0.1975], ["O", 0.7565, 0.6438, 0.7851], ["O", 0.3307, 0.3524, 0.1048], ["Si", 0.32, 0.7939, 0.8224], ["O", 0.3389, 0.3932, 0.4717], ["O", 0.5644, 0.7969, 0.5712], ["O", 0.6245, 0.2819, 0.7054], ["O", 0.074, 0.8569, 0.2022], ["Hf", 0.962, 0.0761, 0.5806], ["O", 0.919, 0.9798, 0.7414], ["O", 0.1117, 0.2888, 0.0403], ["O", 0.7148, 0.5708, 0.9957], ["O", 0.8265, 0.7839, 0.164], ["O", 0.8019, 0.0602, 0.5419], ["O", 0.8913, 0.3125, 0.211], ["O", 0.683, 0.815, 0.9256], ["Si", 0.0609, 0.3437, 0.584], ["O", 0.4467, 0.8031, 0.7713], ["O", 0.5378, 0.0089, 0.5693], ["O", 0.7266, 0.8901, 0.3641], ["O", 0.1967, 0.9494, 0.4004], ["O", 0.0685, 0.342, 0.4404], ["O", 0.532, 0.1925, 0.4466]]}, "run_times": ["r²SCAN and HSE06 on the channel's crystal in our DFT code (8 atoms): 8 s on 16 vCPUs (Intel Xeon).", "melt, quench and vibrations of the glass with PET-MAD, 6 runs (108 atoms): 848 to 2,033 s each on 4 vCPUs (AMD EPYC, Intel Xeon).", "r²SCAN relaxation of the glass in our DFT code, 6 runs (108 atoms): 125 to 521 s each on 16 vCPUs (AMD EPYC, Intel Xeon).", "levels of the glass in our DFT code, once with HSE06 and twice with dielectric-dependent PBE0, 6 runs (108 atoms): 339 to 556 s each on 16 vCPUs (AMD EPYC).", "melt and quench of the insulator on the channel with PET-MAD, 10 runs (282 atoms): 661 to 1,639 s each on 16 vCPUs (AMD EPYC, Intel Xeon).", "r²SCAN relaxation of the stack in our DFT code, 10 runs (378 atoms): 172 to 456 s each on 16 vCPUs (AMD EPYC, Intel Xeon)."]}